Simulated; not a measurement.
{"formula": "Sc4MgZn", "space_group": "P4/mmm", "property": "Bader charges", "method": {"name": "r²SCAN, with Bader's analysis of the density", "program": "our DFT code", "known_error": "In our tests on over 100 crystals, our DFT code's and VASP's mean charges of an element differed by 0.01 e in the median, and by about 0.3 e at most, in perchlorates, where our DFT code's match a calculation with all the electrons."}, "notes": ["A Bader charge is not an oxidation state: in a salt it's usually smaller, and in an alloy it also counts how the atoms share the space.", "Our own script averages the atoms' charges, and gives any maximum of the density on a bond between two like atoms of a non-metal or metalloid to those atoms.", "Electrons between the atoms, as in an electride, count as an atom's unless the density has a maximum there.", "The remaining notes are on the crystal's structure and ground state.", "r²SCAN can give a metal moments that are too large, or that the real one lacks, and can choose the wrong order."], "caution": "Some of these results are doubtful; see the notes after them.", "values": {"mean_charges_e": {"Sc": null, "Mg": -0.73, "Zn": -1.63}, "mean_basin_volumes_Å3": {"Sc": 18.3, "Mg": 28.3, "Zn": 26.9}, "electrons_outside_the_atoms_per_formula_unit": null}, "structure": {"cell": {"a": 3.308, "c": 12.307}, "sites": [["Sc", "2g", 0, 0, 0.3614], ["Sc", "2h", 0.5, 0.5, 0.1794], ["Mg", "1a", 0, 0, 0], ["Zn", "1d", 0.5, 0.5, 0.5]], "relaxed_in": "r²SCAN", "starting_structure": "a calculated one from the Alexandria database"}, "ground_state": {"method": "r²SCAN", "program": "our DFT code", "energy_above_hull_meV_per_atom": 26, "magnetic_order": "antiferromagnetic", "kind_of_order_is_decided_in_this_method": false}, "notes_on_the_results": {"notes": ["The density has maxima away from the nuclei, whose 0.78 electrons per formula unit belong to no atom.", "Some are so faint that a small change of the density could remove them. Sc has +0.79 e with them and about +0.59 without, so its charge is not settled.", "The basins leave out 5% of the cell, where the density is under 0.001 electrons per bohr³ or belongs to no atom.", "The remaining notes are on the crystal's structure and ground state.", "The magnetic order is undecided, since the lowest states are too close to rank with confidence."]}, "run_times": {"this_property": ["Our DFT code, r²SCAN single point with Bader charges (12 atoms, 338 k-points, spin-polarised): 39 s on 16 vCPUs (AMD EPYC)."]}}